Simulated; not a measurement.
{"formula": "Rb2TbSbTe4", "space_group": "P2/m", "property": "relaxed structure and formation energy", "method": {"name": "r²SCAN+rVV10", "program": "our DFT code"}, "notes": ["A learned potential took the relaxation's first steps, and DFT finished it. No distortion of lower symmetry was looked for, except any that an order of spins or orbitals brings, so the crystal may be unstable against one.", "The hull is built from a list of measured and predicted phases of these elements, in the same method. Most of those were relaxed by a learned potential and then loosely by DFT, which in a few left the potential's cell as it was.", "A label such as Rb1 counts that element's sites, in the structure's order.", "The formation energy is relative to bcc Rb, hcp Tb (taken without spin, though weak 5d moments would lower that metal by about 20 meV per atom in r²SCAN with 4f frozen), rhombohedral Sb and trigonal Te.", "Our list of phases has no other structure of this formula, so none was compared.", "Tb is calculated as trivalent, with its 4f electrons held in the core, so their moment and levels are left out. Its PAW file is pslibrary's, regenerated with an added f projector that was set by agreement with VASP.", "Holding 4f in the core leaves false steps in formation energy from one lanthanide to the next. The energy above the hull mostly cancels these steps. A frozen 4f shell overstates the lanthanides' contraction. In our r²SCAN tests against measured cells, insulators' volumes were typically 2% too large with Pr or Nd and 1 to 2% too small with Dy to Tm, against 0.5% too large with Y, La or Lu.", "The gap in r²SCAN+rVV10 is typically 20 to 30% too narrow, by our tests."], "structure": {"cell": {"a": 7.835, "b": 4.482, "c": 8.802, "beta": 106.93}, "sites": [["Rb", "1a", 0, 0, 0], ["Rb", "1e", 0.5, 0.5, 0], ["Tb", "1f", 0, 0.5, 0.5], ["Sb", "1g", 0.5, 0, 0.5], ["Te", "2m", 0.2349, 0, 0.7007], ["Te", "2n", 0.2671, 0.5, 0.3001]], "relaxed_in": "r²SCAN+rVV10", "before_relaxation": {"source": "a calculated one from the Alexandria database", "space_group": "P2/m", "cell": {"a": 7.927, "b": 4.546, "c": 8.916, "beta": 106.99}, "sites": [["Rb", "1a", 0, 0, 0], ["Rb", "1e", 0.5, 0.5, 0], ["Tb", "1f", 0, 0.5, 0.5], ["Sb", "1g", 0.5, 0, 0.5], ["Te", "2m", 0.2338, 0, 0.6979], ["Te", "2n", 0.2677, 0.5, 0.303]]}}, "values": {"formation_energy_eV_per_atom": -1.129, "energy_above_hull_meV_per_atom": 3, "band_gap_eV": 1.49, "gap_is_direct": false, "least_direct_gap_eV": 1.53, "density_g_per_cm3": 5.4, "volume_Å3_per_atom": 36.96, "magnetic_order_without_4f_moments": "none", "dimensions_of_bonding": 3, "is_polar": false, "nearest_neighbours_Å": {"Sb–Te": 3.09, "Tb–Te": 3.1, "Rb–Te": 3.62}, "neighbours": {"Rb1": "6 Te at 3.63 Å [RbTe₆ octahedron, angles 76 to 104°]", "Rb2": "6 Te at 3.62 Å [RbTe₆ octahedron, angles 77 to 103°]", "Tb": "6 Te at 3.10 Å [TbTe₆ octahedron, angles 86 to 94°]", "Sb": "6 Te at 3.09 Å [SbTe₆ octahedron, angles 87 to 93°]", "Te1": "1 Sb at 3.09 Å, 2 Tb at 3.10 Å and 3 Rb (2 at 3.62 and 1 at 3.63 Å)", "Te2": "2 Sb at 3.09 Å, 1 Tb at 3.10 Å and 3 Rb (1 at 3.62 and 2 at 3.63 Å)"}, "lowest_mixture_of_other_formulas": [{"formula": "RbSbTe2", "space_group": "R-3m", "share_of_atoms": 0.5, "formation_energy_eV_per_atom": -0.606, "structure_is_by_analogy": true}, {"formula": "RbTbTe2", "space_group": "R-3m", "share_of_atoms": 0.5, "formation_energy_eV_per_atom": -1.657, "structure_is_by_analogy": true}], "energy_above_that_mixture_meV_per_atom": 3}, "notes_on_the_results": {"notes": ["Through its 6 Te, Tb shares edges with 2 Tb and 4 Sb. Through its 6 Te, Sb shares edges with 4 Tb and 2 Sb. That count leaves out Rb.", "No moments survive from a start with parallel spins.", "The band gap is indirect, from the zone-boundary point k = (0, 0.5, 0.5) to the zone-boundary point k = (0.5, 0, 0). The least direct gap lies at the zone-boundary point k = (0.5, 0, 0). The calculation leaves out spin–orbit coupling, which may narrow its gap. In our tests on 257 tellurides, it took 0.2 eV off the gap in the median, and up to 0.6. Here k is in the reciprocal axes of the conventional cell.", "A further run with spin–orbit coupling gave no result, since in it the electrons did not reach self-consistency."], "on_the_method": {"known_error": "On compounds with a large volume per atom in our tests, it missed measured formation enthalpies by 0.06 eV per atom and volumes by 1.7% on average. Its competing phases and elements may have used any of our builds. Put on one zero, their energies agreed within 0.13 meV per atom in nine of ten, but about one magnetic run in fifty ended in another state."}}, "run_times": {"relaxation_and_ground_state": ["The learned potential PET-OMat, first guess at the structure, which DFT may not use (8 atoms): 12 s on 4 vCPUs (Intel Xeon).", "Our DFT code, r²SCAN+rVV10 single point (8 atoms, 32 k-points, spin-polarised): 36 s on 4 vCPUs (Intel Xeon).", "Our DFT code, r²SCAN+rVV10 relaxation (8 atoms, 32 k-points, 6 steps): 33 s on 4 vCPUs (Intel Xeon).", "Our DFT code, r²SCAN+rVV10 relaxation (8 atoms, 140 k-points, 4 steps): 14 s on 16 vCPUs (Intel Xeon).", "Our DFT code, r²SCAN+rVV10 single point with band energies, 2 runs (8 atoms, 32 k-points): 8 s (bands at 89 k-points) and 11 s (bands at 60 k-points) on 16 vCPUs (Intel Xeon).", "Our DFT code, r²SCAN+rVV10 single point with band energies (8 atoms, 32 k-points, bands at 15 k-points): 19 s on 4 vCPUs (Intel Xeon)."]}}